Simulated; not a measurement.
{"formula": "Mg14ZnNiO16", "space_group": "Pmmm", "property": "magnetic ordering temperature, exchange couplings and magnons", "method": {"name": "r²SCAN linear response, with a classical Monte Carlo", "program": "The DFT code and UppASD 6.0.2", "known_error": "On insulators it came within a fifth of the measured ordering temperature for 10 of 16 in our first test, but within a quarter for only 3 of 11 in a second, where it gave 0.5 to 5 times the measured one."}, "notes": ["The spins are turned slightly, with all the electrons free to relax, and the energy is mapped on E = −Σ J e·e over pairs of unit vectors, so a positive J favours parallel spins.", "The magnons are from linear spin-wave theory without anisotropy.", "The response is on a k-mesh of 36 points, with 652 empty bands and a smearing of 0.05 eV.", "The response leaves out the U with which the crystal was relaxed.", "The Curie–Weiss temperature is much rougher than an ordering temperature, and can have the wrong sign where couplings compete.", "A coupling's neighbours are the number of such pairs that an atom of its first site has, on average.", "With the same couplings, quantum spins S would have mean-field and Curie–Weiss temperatures (S + 1)/S times as large as these classical ones.", "For Cr, Mn, Fe and Ni, r²SCAN's couplings are about 1.1 to 1.7 times too strong (judging by Alaei et al., arXiv:2504.15764). Classical spins order too low, which partly hides that in the temperature.", "The remaining notes are on the crystal's structure and ground state.", "In our tests on oxides of divalent Mn or Ni, the gap in r²SCAN with a U was mostly too narrow, by up to 1.8 eV.", "r²SCAN+U can choose the wrong magnetic order, or give one to a crystal that really has none."], "caution": "Some of these results are doubtful; see the notes after them.", "structure": {"cell": {"a": 4.207, "b": 8.412, "c": 8.417}, "sites": [["Mg", "1a", 0, 0, 0], ["Mg", "1c", 0, 0, 0.5], ["Mg", "2o", 0.5, 0.2503, 0], ["Mg", "2p", 0.5, 0.2512, 0.5], ["Mg", "2s", 0.5, 0, 0.2501], ["Mg", "2t", 0.5, 0.5, 0.2511], ["Mg", "4u", 0, 0.2508, 0.2505], ["Zn", "1e", 0, 0.5, 0], ["Ni", "1g", 0, 0.5, 0.5], ["O", "1b", 0.5, 0, 0], ["O", "1d", 0.5, 0, 0.5], ["O", "1f", 0.5, 0.5, 0], ["O", "1h", 0.5, 0.5, 0.5], ["O", "2m", 0, 0.2473, 0], ["O", "2n", 0, 0.2487, 0.5], ["O", "2q", 0, 0, 0.2503], ["O", "2r", 0, 0.5, 0.2519], ["O", "4v", 0.5, 0.2508, 0.25]], "relaxed_in": "r²SCAN+U (U = 2.4 eV on Ni)", "starting_structure": "a calculated one from the Materials Project"}, "values": {"neel_temperature_K": null, "mean_field_temperature_K": 248, "curie_weiss_temperature_K": -231, "model_keeps_the_order": true, "magnon_bandwidth_meV": 69, "fastest_magnon_speed_km_per_s": 44, "slowest_magnon_speed_km_per_s": 1.6, "mean_spins_with_what_they_induce_μB": {"Ni": 1.93}, "chief_couplings": [{"pair": "Ni–Ni", "distance_Å": 4.21, "neighbours": 2, "spins": "opposed", "J_meV": -30.9}, {"pair": "Ni–Ni", "distance_Å": 8.41, "neighbours": 2, "spins": "parallel", "J_meV": 1.2}, {"pair": "Ni–Ni", "distance_Å": 8.41, "neighbours": 4, "spins": "half opposed", "J_meV": 0.0}, {"pair": "Ni–Ni", "distance_Å": 9.41, "neighbours": 4, "spins": "opposed", "J_meV": -0.04}, {"pair": "Ni–Ni", "distance_Å": 9.41, "neighbours": 4, "spins": "parallel", "J_meV": 0.0}]}, "ground_state": {"method": "r²SCAN+U", "program": "dft", "energy_above_hull_meV_per_atom": 6, "magnetic_order": "antiferromagnetic"}, "notes_on_the_results": {"notes": ["In this calculation it is an insulator.", "All of one atom's couplings add up to: Ni +64.2 meV. In such a sum each counts as positive where it favours this order. The model fades them out between 7 and 14 Å, and each sum is of the faded ones, though the chief couplings are given whole. In the model, parallel spins lie 62 meV per spin above this order, with the structure held.", "In the model this order is stable against every small turn, so no spiral, canting or other order lies lower.", "In a classical Monte Carlo (UppASD) it orders at 22 K, against 248 K in mean field. Its couplings of over a twentieth of the strongest join the spins only into chains. The Monte Carlo's figure then rests on what little holds the order together, and on the shape of the sample that was simulated, so it isn't given as a value. Whether and where the real crystal orders would also depend on quantum fluctuations and on the anisotropy, which is left out."]}, "run_times": {"this_property": ["r²SCAN single point (64 atoms, 36 k-points, spin-polarised, light settings): 17 s on 16 vCPUs (AMD EPYC).", "r²SCAN single point with exchange couplings (64 atoms, 36 k-points, spin-polarised): 7.7 min on 32 vCPUs (AMD EPYC).", "UppASD, classical Heisenberg Monte Carlo temperature scan with the model's ground state and spin waves (2 spins and 38 couplings per cell, supercells of some thousands of spins): 24 s on 16 vCPUs (AMD EPYC).", "Together these used 4.3 vCPU-hours."]}}